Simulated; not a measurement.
{"formula": "Li2MgRhO4", "space_group": "P2/m", "property": "electric field gradients and quadrupole couplings", "method": {"name": "r²SCAN", "program": "dft", "known_error": "In our tests on 74 crystals, none a known magnet or with a U, 83 quadrupole couplings lay typically 10% from the measured ones, but small ones can be far off, and in four salts with nearly degenerate d orbitals Fe's Mössbauer splittings were mostly 1.6 to 3 times too large."}, "notes": ["The gradients are for atoms at rest. Vzz is the tensor's principal value of largest size. A coupling is the size of eQVzz/h, for the isotope's tabulated quadrupole moment Q (Stone, IAEA, INDC(NDS)-0833, 2021). A site's number counts its element's sites in the structure's order.", "The gradients are those of the magnetic state, whose order, uneven filling of the orbitals or slight distortion can give a site a gradient or an asymmetry that the structure's symmetry forbids. Where it makes a site's atoms differ, the largest is given. An NQR line leaves out the hyperfine field of that order, which would split it.", "The remaining notes are on the crystal's structure and ground state.", "Without a U, r²SCAN can turn an insulating oxide or halide with moments into a metal.", "r²SCAN can give a metal moments that are too large, or that the real one lacks, and can choose the wrong order."], "caution": "Some of these results are doubtful; see the notes after them.", "values": {"sites": {"Li1": {"Vzz_1e21_V_per_m2": -0.09, "asymmetry": 0.96, "isotope": "7Li", "quadrupole_coupling_size_MHz": 0.083, "highest_NQR_line_MHz": 0.047}, "Li2": {"Vzz_1e21_V_per_m2": 0.04, "asymmetry": 0.43, "isotope": "7Li", "quadrupole_coupling_size_MHz": 0.039, "highest_NQR_line_MHz": 0.02}, "Mg": {"Vzz_1e21_V_per_m2": -0.51, "asymmetry": 0.93, "Vzz_axis": "along b", "isotope": "25Mg", "quadrupole_coupling_size_MHz": 2.45, "highest_NQR_line_MHz": 0.655}, "Rh": {"Vzz_1e21_V_per_m2": -1.76, "asymmetry": 0.55}, "O1": {"Vzz_1e21_V_per_m2": 7.81, "asymmetry": 0.15, "isotope": "17O", "quadrupole_coupling_size_MHz": 4.83, "highest_NQR_line_MHz": 1.44}, "O2": {"Vzz_1e21_V_per_m2": -7.71, "asymmetry": 0.45, "isotope": "17O", "quadrupole_coupling_size_MHz": 4.78, "highest_NQR_line_MHz": 1.38}}}, "structure": {"cell": {"a": 5.074, "b": 2.99, "c": 5.068, "beta": 108.9}, "sites": [["Li", "1a", 0, 0, 0], ["Li", "1e", 0.5, 0.5, 0], ["Mg", "1f", 0, 0.5, 0.5], ["Rh", "1g", 0.5, 0, 0.5], ["O", "2m", 0.2494, 0, 0.7317], ["O", "2n", 0.2674, 0.5, 0.2687]], "relaxed_in": "r²SCAN", "starting_structure": "a calculated one from the Alexandria database"}, "ground_state": {"method": "r²SCAN", "program": "dft", "energy_above_hull_meV_per_atom": 20, "magnetic_order": "ferromagnetic", "kind_of_order_is_decided_in_this_method": false}, "notes_on_the_results": {"notes": ["At Li1, Li2, Rh, O1 and O2, a coarser mesh of k-points may change the gradient by up to a quarter, or by 0.04 × 10²¹ V/m² where it is small.", "Where the asymmetry is near 1, Vzz's sign and axis say little.", "The remaining notes are on the crystal's structure and ground state.", "The magnetic order is undecided, since the lowest states are too close to rank with confidence.", "The ground state leaves out spin–orbit coupling, which is strong on Rh, and can change or remove the moments, and with them the order and any gap."]}, "run_times": {"this_property": ["r²SCAN single point with electric field gradients, 2 runs (8 atoms, spin-polarised): 70 s (2,618 k-points) and 1.9 min (5,376 k-points) on 16 vCPUs (Intel Xeon)."]}}